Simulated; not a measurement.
{"formula": "SiS2", "space_group": "Ibam", "property": "band gap under pressure", "method": {"name": "r²SCAN+rVV10, from cells of slightly less and more volume with the shape and atoms relaxed, at 0 K", "program": "dft", "known_error": "In our tests of r²SCAN on nine mostly stiff crystals without moments, the gap's dE/d ln V was on average 1.0 eV from the measured one and its dE/dP 7 meV per GPa, though a soft crystal's error per GPa can be many times that."}, "notes": ["Its molecules, chains or layers are only weakly bound to one another, so the modulus, and any slope per GPa, is rough.", "The remaining notes are on the crystal's structure and ground state.", "The crystal lies 7 meV per atom above another structure of this formula, one from the Materials Project in space group P2_1/c, whose strongest bonds, judged by their lengths, form layers.", "A real form can lie above another if it is made at high pressure or temperature. DFT can also misrank two forms, as r²SCAN puts rutile above anatase, and hcp Co above bcc.", "The gap in r²SCAN+rVV10 is typically 20 to 30% too narrow, by our tests."], "caution": "The crystal's structure or ground state is in some doubt; see the notes after the results.", "values": {"gap_slope_with_pressure_meV_per_GPa": -171, "gap_slope_with_log_volume_eV": 2.09, "least_direct_gap_slope_with_log_volume_eV": 1.36, "hydrostatic_bulk_modulus_GPa": 12.2}, "structure": {"cell": {"a": 5.535, "b": 9.546, "c": 5.524}, "sites": [["Si", "4a", 0, 0, 0.25], ["S", "8j", 0.211, 0.1184, 0]], "relaxed_in": "r²SCAN+rVV10", "starting_structure": "a calculated one from the Alexandria database"}, "ground_state": {"method": "r²SCAN+rVV10", "program": "dft", "energy_above_hull_meV_per_atom": 7, "band_gap_eV": 3.09, "magnetic_order": "none"}, "notes_on_the_results": {"notes": ["With 2% less and more volume (steps of 0.02 in ln V), and the shape and atoms relaxed, the pressure changes by +0.27 and −0.22 GPa, which is a bulk modulus of 12.2 GPa. Each 1% of volume changes a by 0.49%, b by 0.44% and c by 0.07%.", "The r²SCAN+rVV10 gap changes by −42 meV when squeezed and by +42 meV when stretched, so dE/d ln V is 2.09 eV and dE/dP is −171.1 meV per GPa.", "The least direct gap changes by −26 meV when squeezed and by +28 meV when stretched, so its dE/d ln V is 1.36 eV and its dE/dP is −111.2 meV per GPa.", "The remaining notes are on the crystal's structure and ground state.", "The crystal's relaxation moved far from the starting structure."]}, "run_times": {"this_property": ["r²SCAN+rVV10 relaxation in a fixed cell, 6 runs (6 atoms, 245 k-points): from 4 s (1 step) to 6 s (3 steps) on 16 vCPUs (AMD EPYC), summing to 31 s.", "r²SCAN+rVV10 single point with band energies, 3 runs (6 atoms, 72 k-points, bands at 34 k-points): 6 to 7 s each on 4 vCPUs (AMD EPYC), summing to 19 s.", "Together these used 9.5 vCPU-minutes."]}}